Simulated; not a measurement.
{"property": "hyperfine couplings of a paramagnetic defect, as ESR and ENDOR would see them", "host": "polar orthorhombic HfO₂", "formula": "HfO2", "defect": "Ti on a site of Hf next to an interstitial O", "symbol": "Ti_Hf–O_i", "charge": -1, "spin_S": "1/2", "method": "Every coupling is calculated by DFT, and not measured, in the plane-wave PAW program VASP 6.6.1 (a patched build), with the tensors as in Szász, Hornos, Marsman and Gali (Phys. Rev. B 88, 075202). Each is under its method's name: the screened hybrid HSE06; DD-PBE0, an unscreened hybrid with a share of 1/ε∞ = 0.212 of exact exchange (with ε∞ from r²SCAN in our DFT code); the meta-GGA r²SCAN; or the GGA PBEsol. With less exact exchange a trapped carrier tends to spread further. The cell has 144 sites, on r²SCAN's lattice from our DFT code, with the Γ point alone, a cutoff of 400 eV and the PAW files Hf_sv, O and Ti_sv. The starting structure and the spin came from an earlier search over sites, shapes and spins, in r²SCAN and HSE06 in our DFT code. HSE06 relaxed it at that spin, aiming at forces under 0.05 eV/Å. Each method was then made self-consistent at that one structure and spin, from HSE06's orbitals. The contact term includes VASP's perturbative term for the core's polarisation at O and Ti, which VASP finds with a GGA's potential in every method. It leaves out the frozen core's polarisation at Hf. No quadrupole coupling is given for Hf, as the field gradient there depends too much on the PAW file or on spin–orbit coupling. The calculation is scalar-relativistic, with no spin–orbit coupling, and so has no g shift and no orbital term. It has no vibrations either. Nuclear spins, moments and abundances are from EasySpin's table, after Stone (IAEA INDC(NDS)-0658 and 0650).", "lab_check": "For nuclei other than transition-metal guests' own, the method passed its check against 73 measured couplings of 45 centres: HSE06's median error in a coupling's size was 7%, with 65 within 30%. DD-PBE0's was 7%, r²SCAN's 10% and PBEsol's 19%. HSE06's median error in 16 measured quadrupole couplings' sizes was 8%, and 58 of 71 centres had the point group of their source's model. Signs weren't checked, and many of the measured values were read from abstracts or from others' tables. Another 8 measured centres have no finished calculation.", "known_error": "In tests in HSE06 on a few centres, the largest coupling of the atom with the most spin changed by up to 7% in a cell twice as large (5 centres, in SiC, AlN, Si₃N₄ and HfO₂), by up to 3% with a higher cutoff and finer grids (9 centres), and by under 1% when relaxed further (10). In the first two of those tests, weaker couplings changed by up to 11% and 6%. All of those were at the Γ point. For five more centres in smaller cells of InGaZnO₄, In₂O₃ and ZnO, three of them at a mean-value point, the higher cutoff and finer grids changed none by over 4%. In narrower gaps the spin reaches further, and the errors are larger: for Se⁺ in Si, in PBEsol, 512 sites on a mesh changed the nearest Si's coupling by about 20%, and a weaker one by over a factor of two. Each PAW file was tested on a few small radicals or free ions, against all-electron X2C in PySCF in the same functional, with the coupling's operator by our own code. Each isotope below has VASP's error in a for the worst test with s-like spin, and for the worst with pure p or d spin, whose a comes from polarisation alone, where there was such a test. Those errors are percentages of the all-electron HSE06 value, and a positive one lies on the side away from zero. With p or d spin, much of r²SCAN's and PBEsol's difference from HSE06 in a is this error in the core's treatment, so b and the atoms' spins compare the functionals more fairly. The field gradients weren't tested in that way. Quadrupole couplings of B, Zn, Ga, Ge and In may be somewhat off. Searching 61 defects again, with three times the random moves, found a lower state at 7 of their 183 stable charges (4%).", "definitions": "Couplings are for H = S·A·I, with the state's whole spin S, and include the sign of the isotope's magnetic moment. The isotropic part a is the contact term. The axial part b is half of the dipolar principal value of largest size, so an axial tensor has a + 2b along its axis and a − b across it. At g = 2, 28.0 MHz splits a line by 1 mT. Vzz is the electric field gradient's principal value of largest size, and η is |Vxx − Vyy|/|Vzz|. In the methods other than HSE06, b and Vzz are from the principal values whose axes lie nearest to HSE06's. An atom's spin is the net spin, in electrons, of all the space that is nearer to it than to any other atom, so a vacancy's is shared among its neighbours. The parts by angular momentum are those within its PAW sphere, which misses much of a diffuse orbital and can take in some of a neighbour's. Places are in Å from the defect's middle. They and the axes are in the Cartesian frame of the primitive cell below. A small v is a vacancy.", "notes": ["In the search this charge was never the lowest, at any Fermi level in the gap, so it would be seen only out of equilibrium, as after light or irradiation.", "In the search for starts this host's cell held electrons even around isovalent Zr, so a weakly held electron may be partly the host's own."], "structure_in_HSE06": {"in_words": "One O lies between the sites, with 4 O at 2.02 to 2.44 Å and 3 Hf at 2.06 to 2.35 Å. One O lies between the sites, with 1 Ti at 1.92 Å, 5 O at 2.02 to 2.56 Å and 2 Hf at 2.08 to 2.39 Å. One Ti lies on a 7-fold site of Hf, with 7 O at 1.86 to 2.44 Å. A 3-fold site of O is empty, 1.06 Å from the O, 1.00 Å from the O and 2.19 Å from the Ti. A host's atom between the sites, with an empty site beside it, has sometimes just swung aside, with its bonds whole.", "atoms_as_element_x_y_z_spin": ["O 0.45 0.80 -1.09 0.54", "O 0.44 -0.10 0.72 0.38", "Ti -1.32 -0.85 0.62 -0.02", "O -2.08 0.68 -0.12 0.00", "O -2.69 -1.79 1.67 0.00", "Hf 1.29 1.80 0.54 -0.01", "Hf 0.96 -0.86 -2.19 -0.01", "O -0.35 -2.01 -0.79 0.00", "O -0.99 0.00 2.56 0.03", "O -0.15 -2.32 1.75 0.01", "Hf -1.52 1.74 -1.99 0.00", "O -0.80 0.13 -3.00 0.01", "Hf 0.90 -0.83 2.94 0.01", "O -0.37 3.02 -0.80 0.01", "O 1.96 0.74 -3.00 0.03", "O -2.97 -1.89 -0.85 0.00", "O 1.83 0.93 2.46 0.01", "O 3.03 0.83 -0.23 0.00", "O 2.30 -1.80 -0.85 0.00", "O 2.52 -1.82 1.70 0.00"]}, "spin_on_all_atoms_by_element": {"HSE06": {"Hf": -0.01, "O": 1.03, "Ti": -0.02}, "DD-PBE0": {"Hf": -0.01, "O": 1.02, "Ti": -0.01}, "r²SCAN": {"Hf": -0.01, "O": 1.02, "Ti": -0.01}, "PBEsol": {"Hf": 0.01, "O": 1.01, "Ti": -0.01}}, "isotopes": {"¹⁷O": {"I": "5/2", "γ/2π_MHz/T": -5.774, "Q_barn": -0.0256, "natural_abundance_percent": 0.038, "tests_on_radicals": {"with s-like spin": {"all_electron_a_in_HSE06_MHz": -275, "VASP's_error_percent": {"HSE06": 3, "r²SCAN": 15, "PBEsol": 6}}, "with pure p spin": {"all_electron_a_in_HSE06_MHz": -58.8, "VASP's_error_percent": {"HSE06": 5, "r²SCAN": 69, "PBEsol": 19}}, "VASP's_error_in_b_in_HSE06_percent": 2}}, "⁴⁷Ti": {"I": "5/2", "γ/2π_MHz/T": -2.404, "Q_barn": 0.302, "natural_abundance_percent": 7.44, "tests_on_radicals": {"with pure d spin": {"all_electron_a_in_HSE06_MHz": 54.8, "VASP's_error_percent": {"HSE06": 21, "r²SCAN": -7}}, "with s-like spin": {"all_electron_a_in_HSE06_MHz": -40.1, "VASP's_error_percent": {"HSE06": -18, "r²SCAN": 28, "PBEsol": -20}}, "VASP's_error_in_b_in_HSE06_percent": 6}}, "¹⁷⁷Hf": {"I": "7/2", "γ/2π_MHz/T": 1.728, "Q_barn": 3.37, "natural_abundance_percent": 18.6, "tests_on_radicals": {"with pure d spin": "none", "with s-like spin": {"all_electron_a_in_HSE06_MHz": 511, "VASP's_error_percent": {"HSE06": 10, "r²SCAN": 10, "PBEsol": 12}}, "VASP's_error_in_b_in_HSE06_percent": -7}}}, "about_the_shells": "No symmetry was imposed on the runs. The approximate point group has those of the crystal's operations that keep the nearby atoms within 0.07 Å (0.2 Å in a flexible network, if its bonds match), and the main spins and their couplings within 15%, in HSE06 or on a mesh if one was run. Spins and tensors are averaged over it, since the supercell and its k-point often have less symmetry than the defect. Where they split like nuclei by more than that, the group found is too low. A shell is the nuclei of one element that lie about as far from the defect's middle and whose principal values match within about 5% of the largest, by symmetry or by chance. Its values are their mean, and its place, neighbours and axis are those of one of them. Only the defect's own atoms, those with the most spin and the most strongly coupled are given, and none that lies nearly as close to the defect's image in the next cell. The values are for one frozen structure, whose spin can be gathered on fewer atoms than ESR finds. A real centre that hops or tunnels between like distortions shows their average, and one on another of the host's sites may differ.", "approximate_point_group": "C1", "shells": [{"nucleus": "¹⁷O", "count": 1, "role": "the defect's own and the one with the most spin in HSE06", "place_Å": "0.45 0.80 -1.09", "neighbours": "1 O at 2.02 Å and 3 Hf at 2.06 to 2.35 Å", "spin_on_each_atom": {"HSE06": 0.543, "DD-PBE0": 0.533, "r²SCAN": 0.509, "PBEsol": 0.461}, "spin_in_its_sphere_in_HSE06": {"s": 0.011, "p": 0.468}, "isotropic_a_MHz": {"HSE06": -62.8, "DD-PBE0": -58.5, "r²SCAN": -86.6, "PBEsol": -38.9}, "core's_part_of_a_in_HSE06_MHz": 77.1, "axial_b_MHz": {"HSE06": -89.4, "DD-PBE0": -87.8, "r²SCAN": -84.0, "PBEsol": -73.8}, "principal_values_in_HSE06_MHz": [-242, 27.1, 26.1], "axis_of_b_in_HSE06": "-0.18 -0.53 0.83", "quadrupole_coupling_eQVzz/h_MHz": {"HSE06": -7.86, "DD-PBE0": -7.67, "r²SCAN": -7.1, "PBEsol": -6.11}, "η_in_HSE06": 0.19}, {"nucleus": "¹⁷O", "count": 1, "role": "the defect's own", "place_Å": "0.44 -0.10 0.72", "from_the_nearest_atom_with_the_most_spin_Å": 2.02, "neighbours": "1 Ti at 1.92 Å, 1 O at 2.02 Å and 2 Hf at 2.08 to 2.39 Å", "spin_on_each_atom": {"HSE06": 0.38, "DD-PBE0": 0.379, "r²SCAN": 0.375, "PBEsol": 0.361}, "spin_in_its_sphere_in_HSE06": {"s": 0.012, "p": 0.33}, "isotropic_a_MHz": {"HSE06": -81.3, "DD-PBE0": -77.1, "r²SCAN": -93.8, "PBEsol": -57.5}, "core's_part_of_a_in_HSE06_MHz": 54.4, "axial_b_MHz": {"HSE06": -62.4, "DD-PBE0": -62.2, "r²SCAN": -61.5, "PBEsol": -57.2}, "principal_values_in_HSE06_MHz": [-206, -19.5, -18.4], "axis_of_b_in_HSE06": "-0.02 -0.22 0.97", "quadrupole_coupling_eQVzz/h_MHz": {"HSE06": -5.56, "DD-PBE0": -5.55, "r²SCAN": -5.34, "PBEsol": -5.18}, "η_in_HSE06": 0.81}, {"nucleus": "⁴⁷Ti", "count": 1, "role": "the defect's own", "place_Å": "-1.32 -0.85 0.62", "from_the_nearest_atom_with_the_most_spin_Å": 2.96, "neighbours": "7 O at 1.86 to 2.44 Å", "spin_on_each_atom": {"HSE06": -0.016, "DD-PBE0": -0.015, "r²SCAN": -0.015, "PBEsol": -0.011}, "spin_in_its_sphere_in_HSE06": {"s": -0.001, "p": -0.001, "d": -0.016}, "isotropic_a_MHz": {"HSE06": 2.02, "DD-PBE0": 1.94, "r²SCAN": 2.86, "PBEsol": 1.58}, "core's_part_of_a_in_HSE06_MHz": -0.89, "axial_b_MHz": {"HSE06": 0.17, "DD-PBE0": 0.18, "r²SCAN": 0.18, "PBEsol": 0.2}, "principal_values_in_HSE06_MHz": [2.36, 1.92, 1.76], "axis_of_b_in_HSE06": "-0.09 0.53 0.84", "quadrupole_coupling_eQVzz/h_MHz": {"HSE06": 39.6, "DD-PBE0": 39.7, "r²SCAN": 40.3, "PBEsol": 39.9}, "η_in_HSE06": 0.35}, {"nucleus": "¹⁷⁷Hf", "count": 1, "place_Å": "1.29 1.80 0.54", "from_the_nearest_atom_with_the_most_spin_Å": 2.09, "neighbours": "8 O at 2.08 to 2.46 Å", "spin_on_each_atom": {"HSE06": -0.013, "DD-PBE0": -0.012, "r²SCAN": -0.011, "PBEsol": -0.008}, "spin_in_its_sphere_in_HSE06": {"s": -0.001, "p": -0.001, "d": -0.012}, "isotropic_a_MHz": {"HSE06": -23.9, "DD-PBE0": -22.9, "r²SCAN": -22.5, "PBEsol": -18.4}, "axial_b_MHz": {"HSE06": 0.84, "DD-PBE0": 0.83, "r²SCAN": 0.83, "PBEsol": 0.83}, "principal_values_in_HSE06_MHz": [-25.2, -24.4, -22.3], "axis_of_b_in_HSE06": "0.71 -0.56 0.44"}, {"nucleus": "¹⁷O", "count": 1, "place_Å": "1.96 0.74 -3.00", "from_the_nearest_atom_with_the_most_spin_Å": 2.44, "neighbours": "3 Hf at 2.06 to 2.15 Å", "spin_on_each_atom": {"HSE06": 0.034, "DD-PBE0": 0.036, "r²SCAN": 0.043, "PBEsol": 0.051}, "spin_in_its_sphere_in_HSE06": {"s": 0.001, "p": 0.031}, "isotropic_a_MHz": {"HSE06": -7.59, "DD-PBE0": -7.26, "r²SCAN": -9.51, "PBEsol": -5.7}, "core's_part_of_a_in_HSE06_MHz": 5.17, "axial_b_MHz": {"HSE06": -6.37, "DD-PBE0": -6.54, "r²SCAN": -7.63, "PBEsol": -8.34}, "principal_values_in_HSE06_MHz": [-20.3, -1.28, -1.17], "axis_of_b_in_HSE06": "-0.67 0.26 0.70", "quadrupole_coupling_eQVzz/h_MHz": {"HSE06": 2.01, "DD-PBE0": 1.95, "r²SCAN": 1.77, "PBEsol": 1.5}, "η_in_HSE06": 0.21}, {"nucleus": "¹⁷O", "count": 1, "place_Å": "-0.99 0.00 2.56", "from_the_nearest_atom_with_the_most_spin_Å": 4.0, "neighbours": "2 Hf at 2.02 to 2.10 Å and 1 Ti at 2.14 Å", "spin_on_each_atom": {"HSE06": 0.033, "DD-PBE0": 0.034, "r²SCAN": 0.042, "PBEsol": 0.053}, "spin_in_its_sphere_in_HSE06": {"s": 0.001, "p": 0.029}, "isotropic_a_MHz": {"HSE06": -5.95, "DD-PBE0": -5.72, "r²SCAN": -8.14, "PBEsol": -4.61}, "core's_part_of_a_in_HSE06_MHz": 4.82, "axial_b_MHz": {"HSE06": -5.9, "DD-PBE0": -6.17, "r²SCAN": -7.3, "PBEsol": -8.63}, "principal_values_in_HSE06_MHz": [-17.8, -0.12, 0.02], "axis_of_b_in_HSE06": "-0.55 -0.03 0.83", "quadrupole_coupling_eQVzz/h_MHz": {"HSE06": 2.56, "DD-PBE0": 2.5, "r²SCAN": 2.3, "PBEsol": 2.03}, "η_in_HSE06": 0.73}, {"nucleus": "¹⁷⁷Hf", "count": 1, "place_Å": "0.96 -0.86 -2.19", "from_the_nearest_atom_with_the_most_spin_Å": 2.06, "neighbours": "7 O at 2.06 to 2.23 Å", "spin_on_each_atom": {"HSE06": -0.009, "DD-PBE0": -0.009, "r²SCAN": -0.009, "PBEsol": -0.006}, "spin_in_its_sphere_in_HSE06": {"p": -0.001, "d": -0.01}, "isotropic_a_MHz": {"HSE06": -10.2, "DD-PBE0": -9.46, "r²SCAN": -9.4, "PBEsol": -5.82}, "axial_b_MHz": {"HSE06": -0.43, "DD-PBE0": -0.4, "r²SCAN": -0.4, "PBEsol": -0.3}, "principal_values_in_HSE06_MHz": [-11.1, -9.94, -9.69], "axis_of_b_in_HSE06": "-0.04 0.67 0.74"}, {"nucleus": "¹⁷⁷Hf", "count": 1, "place_Å": "0.90 -0.83 2.94", "from_the_nearest_atom_with_the_most_spin_Å": 4.37, "neighbours": "8 O at 2.05 to 2.39 Å", "spin_on_each_atom": {"HSE06": 0.011, "DD-PBE0": 0.011, "r²SCAN": 0.012, "PBEsol": 0.014}, "spin_in_its_sphere_in_HSE06": {"p": 0.001, "d": 0.008}, "isotropic_a_MHz": {"HSE06": 0.61, "DD-PBE0": 0.61, "r²SCAN": -0.06, "PBEsol": 0.29}, "axial_b_MHz": {"HSE06": 2.47, "DD-PBE0": 2.51, "r²SCAN": 2.44, "PBEsol": 2.55}, "principal_values_in_HSE06_MHz": [5.56, -1.87, -1.85], "axis_of_b_in_HSE06": "0.05 -0.23 0.97"}], "agreement_between_methods": {"about": "Each is against HSE06. The overlap is 1 − Σ|s − s′|/Σ(|s| + |s′|) over all atoms, and is 1 where their spins are the same. The counts and the mean are over the shells above that have a principal value of 5 MHz or more in HSE06, and the mean is of the changes' sizes, in the principal value whose axis lies nearest to that of HSE06's largest. DD-PBE0 has nearly HSE06's share of exact exchange in this host, so their agreement is little test.", "DD-PBE0": {"overlap_of_the_atoms'_spins": 0.99, "shells_with_the_same_sign_of_a": "7 of 7", "same_strongest_shell": true, "mean_change_in_the_largest_principal_value_percent": 3}, "r²SCAN": {"overlap_of_the_atoms'_spins": 0.96, "shells_with_the_same_sign_of_a": "6 of 7", "same_strongest_shell": true, "mean_change_in_the_largest_principal_value_percent": 13}, "PBEsol": {"overlap_of_the_atoms'_spins": 0.91, "shells_with_the_same_sign_of_a": "7 of 7", "same_strongest_shell": true, "mean_change_in_the_largest_principal_value_percent": 20}}, "host_crystal": {"space_group": "Pca2_1", "primitive_cell_Å": ["0.0000 5.0301 0.0000", "0.0000 0.0000 5.0588", "5.2461 0.0000 0.0000"], "supercell_matrix": [[-2, 1, -1], [1, -2, -1], [-1, -2, 1]], "nearest_image_Å": 12.4}, "run_times": ["a rough start in PBEsol or PBEsol+U, an HSE06 relaxation, and the couplings in HSE06 and then in the three other methods, in VASP (145 atoms): 4,809 s on 16 vCPUs (Intel Xeon)."]}